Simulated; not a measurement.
{"formula": "BaCaAsF", "space_group": "P4/nmm", "property": "relaxed structure and formation energy", "method": {"name": "r²SCAN+rVV10", "program": "dft"}, "notes": ["A learned potential took the relaxation's first steps, and DFT finished it. No distortion of lower symmetry was looked for, except any that an order of spins or orbitals brings, so the crystal may be unstable against one.", "The hull is built from a list of measured and predicted phases of these elements, in the same method. Most of those were relaxed by a learned potential and then loosely by DFT, which in a few left the potential's cell as it was.", "The formation energy is relative to bcc Ba, fcc Ca, grey As and F₂ molecules.", "Our list of phases has no other structure of this formula, so none was compared.", "The gap in r²SCAN+rVV10 is typically 20 to 30% too narrow, by our tests."], "structure": {"origin_choice": 2, "cell": {"a": 4.746, "c": 9.325}, "sites": [["Ba", "2c", 0.25, 0.25, 0.3706], ["Ca", "2a", 0.75, 0.25, 0], ["As", "2c", 0.25, 0.25, 0.8191], ["F", "2b", 0.75, 0.25, 0.5]], "relaxed_in": "r²SCAN+rVV10", "before_relaxation": {"source": "a calculated one from the Alexandria database", "space_group": "P4/nmm", "origin_choice": 2, "cell": {"a": 4.761, "c": 9.725}, "sites": [["Ba", "2c", 0.25, 0.25, 0.3649], ["Ca", "2a", 0.75, 0.25, 0], ["As", "2c", 0.25, 0.25, 0.8234], ["F", "2b", 0.75, 0.25, 0.5]]}}, "values": {"formation_energy_eV_per_atom": -2.404, "energy_above_hull_meV_per_atom": 70, "cohesive_energy_eV_per_atom": 4.5, "band_gap_eV": 1.77, "gap_is_direct": false, "least_direct_gap_eV": 2.03, "density_g_per_cm3": 4.29, "volume_Å3_per_atom": 26.25, "magnetic_order": "none", "dimensions_of_bonding": 3, "is_polar": false, "nearest_neighbours_Å": {"Ba–F": 2.66, "Ca–As": 2.91}, "neighbours": {"Ba": "4 F at 2.66 Å and 4 As at 3.79 Å [1 more As at 4.18 Å]", "Ca": "4 As at 2.91 Å [CaAs₄ tetrahedron]", "As": "4 Ca at 2.91 Å and 4 Ba at 3.79 Å", "F": "4 Ba at 2.66 Å"}, "shortest_distances_of_other_pairs_Å": {"Ca–Ca": 3.36}, "lowest_mixture_of_other_formulas": [{"formula": "CaF2", "space_group": "Fm-3m", "share_of_atoms": 0.375, "formation_energy_eV_per_atom": -4.289, "structure_is_from": "the Materials Project"}, {"formula": "Ba3As2", "space_group": "I-42d", "share_of_atoms": 0.312, "formation_energy_eV_per_atom": -1.353, "structure_is_by_analogy": true}, {"formula": "BaCa2As2", "space_group": "P-3m1", "share_of_atoms": 0.312, "formation_energy_eV_per_atom": -1.415, "structure_is_by_analogy": true}], "energy_above_that_mixture_meV_per_atom": 70}, "notes_on_the_results": {"notes": ["Through its 4 As and 4 F, Ba shares faces with 4 Ba, edges with 4 Ba and 4 Ca, and corners with 4 Ba and 8 Ca. Through its 4 As, Ca shares edges with 4 Ba and 4 Ca, and corners with 8 Ba and 4 Ca (Ca–As–Ca 109°).", "No moments survive from a start with parallel spins.", "The band gap is indirect, from Z to M. The least direct gap lies at M."], "on_the_method": {"known_error": "On compounds with a large volume per atom in our tests, it missed measured formation enthalpies by 0.06 eV per atom and volumes by 1.7% on average. Its competing phases and elements may have used any of our builds. Put on one zero, their energies agreed within 0.13 meV per atom in nine of ten, but about one magnetic run in fifty ended in another state."}}, "run_times": {"relaxation_and_ground_state": ["The learned potential PET-MAD, first guess at the structure, which DFT may not use (8 atoms): 14 s on 4 vCPUs (AMD EPYC).", "r²SCAN+rVV10 single point, 2 runs (8 atoms): 8 s (75 k-points, spin-polarised) and 9 s (192 k-points) on 4 vCPUs (AMD EPYC).", "r²SCAN+rVV10 relaxation (8 atoms, 75 k-points, 6 steps): 12 s on 4 vCPUs (AMD EPYC).", "r²SCAN+rVV10 single point with band energies, 2 runs (8 atoms, 75 k-points): 9 s (bands at 20 k-points) and 12 s (bands at 59 k-points) on 4 vCPUs (AMD EPYC).", "Together these used 4.3 vCPU-minutes."]}}